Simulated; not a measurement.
{"formula": "CsVO(PO4)", "space_group": "P2_12_12_1", "property": "band gap", "method": {"name": "HSE06, without phonons or spin–orbit coupling", "program": "dft", "known_error": "In our tests on seven magnetic oxides of Ti or V, HSE06's gap was 0.9 to 2.2 eV wider than the measured one."}, "notes": ["Excitations within a partly filled d shell can absorb light far below this gap.", "The remaining notes are on the crystal's structure and ground state.", "r²SCAN+U can choose the wrong magnetic order, or give one to a crystal that really has none.", "A U can give moments to a compound with one d electron that really has none, as it does the metal SrVO₃, and VO₂, whose ions really pair."], "caution": "The crystal's structure or ground state is in some doubt; see the notes after the results.", "structure": {"cell": {"a": 7.391, "b": 7.702, "c": 9.758}, "sites": [["Cs", "4a", 0.1311, 0.1357, 0.336], ["V", "4a", 0.1113, 0.5691, 0.5399], ["P", "4a", 0.1579, 0.3647, 0.8446], ["O", "4a", 0.0129, 0.7529, 0.6586], ["O", "4a", 0.0507, 0.9588, 0.0257], ["O", "4a", 0.1557, 0.5062, 0.9587], ["O", "4a", 0.1739, 0.7409, 0.3934], ["O", "4a", 0.1922, 0.4442, 0.7041]], "relaxed_in": "r²SCAN+U (U = 1 eV on V)", "starting_structure": "a measured one from the Crystallography Open Database"}, "values": {"band_gap_eV": 4.38, "gap_type": "direct", "valence_top_at": "Γ", "conduction_bottom_at": "Γ", "least_direct_gap_eV": 4.38, "sizes_of_the_largest_moments_within_atomic_spheres_μB": {"V": 0.7}}, "ground_state": {"method": "r²SCAN+U", "program": "dft", "energy_above_hull_meV_per_atom": 0, "band_gap_eV": 2.69, "magnetic_order": "ferromagnetic", "kind_of_order_is_decided_in_this_method": false}, "notes_on_the_results": {"notes": ["Both edges belong to the majority spin.", "The remaining notes are on the crystal's structure and ground state.", "The magnetic order is undecided, since the lowest states are too close to rank with confidence.", "The gap depends on the order: in r²SCAN+U and on the same k-points, another state, with opposed spins and no net moment, has a gap that is 0.07 eV wider."]}, "run_times": {"this_property": ["HSE06 single point with band energies (32 atoms, 3×3×3 k-mesh, bands at 9 k-points, spin-polarised): 1.9 min on 32 vCPUs (AMD EPYC)."]}}